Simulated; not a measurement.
{"formula": "K3Bi", "space_group": "P6_3/mmc", "property": "large polarons", "method": {"name": "r²SCAN+rVV10, by Fröhlich's model and Feynman's solution of it, from the band masses, the Born charges and the vibrations at Γ, with the response to a field in r²SCAN", "program": "dft", "known_error": "In our tests on six simple semiconductors and halides, the electrons' coupling lay within 20% of the value that follows from measurements in five (listed by Devreese, arXiv:cond-mat/0004497) and was half of it in CuCl (whose measured phonon we took from memory), and holes, edges of d or f bands and compounds of Pb, Bi or Po weren't tested."}, "notes": ["Spin–orbit coupling is left out. Where an edge is made of the levels of Bi, other than s levels, it can change that carrier's mass severalfold, and the other values change with the mass.", "Masses are in electron masses, at the polar phonons' energy from each band edge, and α is the Fröhlich coupling. The model leaves out short-range forces, which can trap a carrier whatever its α.", "Here k is in the reciprocal vectors of the cell that is given.", "The remaining notes are on the crystal's structure and ground state.", "The ground state's two gaps alone don't show whether spin–orbit coupling has inverted the bands.", "Without spin–orbit coupling, the gap in r²SCAN+rVV10 of a compound of Pb, Bi or Po can be far wider than the real one, as it is in PbTe and Bi₂Te₃.", "With spin–orbit coupling a gap in r²SCAN+rVV10 is usually too narrow, unless the bands are inverted, so it needn't be nearer the real one than the gap without."], "caution": "Some of these results are doubtful; see the notes after them.", "structure": {"cell": {"a": 6.127, "c": 10.858}, "sites": [["K", "2b", 0, 0, 0.25], ["K", "4f", "1/3", "2/3", 0.5827], ["Bi", "2c", "1/3", "2/3", 0.25]], "relaxed_in": "r²SCAN+rVV10", "starting_structure": "a measured one from the Crystallography Open Database"}, "values": {"electron_frohlich_coupling": 0.616, "electron_polaron_binding_meV": 6.8, "electron_polaron_mass_m_e": 0.11, "hole_frohlich_coupling": null, "hole_polaron_binding_meV": null, "hole_polaron_mass_m_e": null, "mean_longitudinal_polar_phonon_meV": 11}, "ground_state": {"method": "r²SCAN+rVV10", "program": "dft", "energy_above_hull_meV_per_atom": 0, "magnetic_order": "none"}, "notes_on_the_results": {"notes": ["ε∞ is 7.21 and ε₀ is 11.8, and 1/ε∞ − 1/ε₀, as a mean over directions, is 0.0539. The longitudinal polar modes that screen most lie between 7 and 16 meV.", "Electrons, at Γ: the conductivity mass is 0.10, and α uses ⟨√m⟩² = 0.10. Summed over the polar modes, α is 0.62, and with a mean phonon of 11 meV the length √(ħ/2mω) is 58.4 Å. The polaron is bound by 6.8 meV, and its mass is 0.11.", "Holes, at H: the conductivity mass is 2.3, and α uses ⟨√m⟩² = 4.0, over 2 bands. Summed over the polar modes, α is 3.77, and with a mean phonon of 11 meV the length √(ħ/2mω) is 9.3 Å. The polaron is bound by 44.0 meV, and its mass is 9.7. With the band's anisotropy, the coupling adds to the polaron's mass, to first order, as α = 6.33 would in a round band. The bands' mixing, which is left out, would make the polaron heavier. By direction and band, the masses run from about 0.55 to 40 or more, so one mass stands for them only roughly. The polaron's mass is unsure, since at so strong a coupling it rises steeply with any error in α, and the carrier may trap itself. The conductivity mass and the polaron's mass are unsure, since they depend on how the band is interpolated and averaged between the calculated directions. None of these numbers for the holes counts as a value, since in r²SCAN+rVV10 another valley at a point near k = (0.36, 0, 0), or a flat stretch of the band, lies within 0.05 eV of their edge, and the model leaves that out.", "Each band within 0.12 eV of an edge is calculated out to 0.4 Å⁻¹ from it, and interpolated smoothly between the calculated directions. The conductivity mass is from the carriers' mean squared speed in those bands, by Boltzmann's weights. Their kT is set to two fifths of the phonons' energy, so that a parabolic band's current would be carried at that energy.", "For the coupling and the range of masses, a band is taken as a parabola in each direction, which understates α and the polaron's mass where it flattens further out. Where it doesn't reach the phonons' energy, the parabola is fitted where it comes nearest to that, and is rough. In the coupling, a split-off band counts by its Boltzmann factor at 300 K, or is left out if it's over 0.04 eV away and flat in some direction. A polaron's mass is the conductivity mass times the factor that Feynman's whole solution gives for the ellipsoid that best fits its band.", "With so narrow a calculated gap, ε∞ and a light band's mass can be far off, and the polarons' values with them.", "Spin–orbit coupling more than halves the gap in r²SCAN+rVV10, so these values, which leave it out, may be far off."]}, "run_times": {"this_property": ["r²SCAN+rVV10 finite-difference Γ-point phonons with their ground state (8 atoms, 144 k-points): 47 s on 16 vCPUs (AMD EPYC).", "r²SCAN DFPT permittivity and Born charges with their ground state (8 atoms, 144 k-points, further k-points of its own for the field's response): 30 s on 16 vCPUs (AMD EPYC).", "r²SCAN+rVV10 single point with band energies, 4 runs (8 atoms, 75 k-points): from 8 s (bands at 1 k-point) to 15 s (bands at 42 k-points) on 4 vCPUs (AMD EPYC), summing to 42 s.", "r²SCAN+rVV10 single point with band energies (8 atoms, 75 k-points, bands at 57 k-points): 9 s on 16 vCPUs (AMD EPYC).", "Together these used 26 vCPU-minutes."]}}